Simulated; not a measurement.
{"formula": "CdFeI4", "space_group": "I-4", "property": "Bader charges", "method": {"name": "r²SCAN+U+rVV10 (U = 2.5 eV on Fe), with Bader's analysis of the density", "program": "our DFT code", "known_error": "In our tests on over 100 crystals, our DFT code's and VASP's mean charges of an element differed by 0.01 e in the median, and by about 0.3 e at most, in perchlorates, where our DFT code's match a calculation with all the electrons."}, "notes": ["A Bader charge is not an oxidation state: in a salt it's usually smaller, and in an alloy it also counts how the atoms share the space.", "Our own script averages the atoms' charges, and gives any maximum of the density on a bond between two like atoms of a non-metal or metalloid to those atoms.", "The values leave out spin–orbit coupling.", "The remaining notes are on the crystal's structure and ground state.", "In our tests on five chlorides and bromides, the gap in r²SCAN with a U was up to 1.5 eV too narrow.", "With spin–orbit coupling a gap in r²SCAN+U+rVV10 is usually too narrow, so it needn't be nearer the real one than the gap without.", "r²SCAN+U+rVV10 can choose the wrong magnetic order, or give one to a crystal that really has none."], "structure": {"cell": {"a": 6.209, "c": 12.182}, "sites": [["Cd", "2a", 0, 0, 0], ["Fe", "2c", 0, 0.5, 0.25], ["I", "8g", 0.2356, 0.2339, 0.3719]], "relaxed_in": "r²SCAN+U+rVV10 (U = 2.5 eV on Fe)", "starting_structure": "a calculated one, made by putting other elements into a structure from the Materials Project or the Crystallography Open Database and relaxing it with the learned potential PET-OMat"}, "values": {"mean_charges_e": {"Cd": 0.82, "Fe": 1.03, "I": -0.46}, "mean_basin_volumes_Å3": {"Cd": 22.9, "Fe": 15.9, "I": 49.0}}, "ground_state": {"method": "r²SCAN+U+rVV10", "program": "our DFT code", "energy_above_hull_meV_per_atom": 39, "magnetic_order": "antiferromagnetic"}, "run_times": {"this_property": ["Our DFT code, r²SCAN+U+rVV10 single point with Bader charges (12 atoms, 108 k-points, spin-polarised): 62 s on 16 vCPUs (AMD EPYC)."]}}